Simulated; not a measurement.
{"series": "Binding of Cl⁻, to give Mn(III) with n × chloride, at a net charge of +3 − n", "what_changes": "the number of ligands, n", "about": "These values are gathered from the members' own records, and the series may have further members that aren't given here. A pair of members is compared in the methods that have both. The methods disagree on it if two put it in opposite orders, each by more than any stated margin, and it's otherwise too close to tell if one is within that margin. Signs are counted likewise. A percentage is null where the mean size is within the margin. Agreement between methods doesn't show that they're right.", "quantities": [{"quantity": "log₁₀ K of binding, with 12 outer waters", "methods_and_checks": ["Single points in def2-TZVPD and SMD water, with any CCSD(T) in a local approximation (DLPNO) and near its basis limit, on B3LYP-D4's structures and vibrations of the lowest forms that a learned potential proposed, at 25 °C. Any CCSD(T) has ωB97M-V's outer waters. All methods share their arrangements, which scatter by about 6 kJ/mol a solute, so small differences between members may be chance. Against 553 binding constants that were measured, or follow from measured constants, ωB97M-V's values with 12 outer waters were 2.5 powers of ten off on average (50% of their mean size), with a mean error of +1.8. The other methods' average misses were: PBE0-D3(BJ) 3.3, r²SCAN-D4 2.9, CCSD(T) 2.5 (on 131). Between like-charged cases that differ only in the ion or the ligand, the 2741 changes were off by 67% of their measured mean size, and 92% of the 1754 of a power of ten or more had the right sign. Within one oxidation state, the 2708 changes were off by 67% of their measured mean size, and 92% of the 1736 of a power of ten or more had the right sign. The check of ωB97M-V, whose marks were 2 powers of ten, 50% and 85%, was missed."], "members": [{"member": "n = 1", "note": "[Mn(H₂O)₆]³⁺ + Cl⁻ ⇌ [MnCl(H₂O)₅]²⁺ + H₂O.", "ωB97M-V": 1.0, "PBE0-D3(BJ)": 0.9, "r²SCAN-D4": 0.6}, {"member": "n = 2", "note": "[MnCl(H₂O)₅]²⁺ + Cl⁻ ⇌ [MnCl₂(H₂O)₄]⁺ + H₂O.", "ωB97M-V": -1.2, "PBE0-D3(BJ)": -1.4, "r²SCAN-D4": -1.6}], "agreement": {"margin": 0.5, "all methods": {"on_each_member's_sign": {"agree": 2, "disagree": 0}, "on_each_pair's_order": {"agree": 1, "disagree": 0}}, "PBE0-D3(BJ) against ωB97M-V": {"on_each_member's_sign": {"agree": 2, "disagree": 0}, "on_each_pair's_order": {"agree": 1, "disagree": 0}, "mean_difference": -0.15, "mean_absolute_difference_as_percent_of_the_mean_size": 13.6, "mean_absolute_difference_in_changes_between_members_as_percent_of_their_mean_size": 4.5}, "r²SCAN-D4 against ωB97M-V": {"on_each_member's_sign": {"agree": 2, "disagree": 0}, "on_each_pair's_order": {"agree": 1, "disagree": 0}, "mean_difference": -0.4, "mean_absolute_difference_as_percent_of_the_mean_size": 36.4, "mean_absolute_difference_in_changes_between_members_as_percent_of_their_mean_size": 0.0}}}, {"quantity": "log₁₀ K of binding, with no outer waters", "methods_and_checks": ["Single points in def2-TZVPD and SMD water, with any CCSD(T) in a local approximation (DLPNO) and near its basis limit, on B3LYP-D4's structures and vibrations of the lowest forms that a learned potential proposed, at 25 °C. Each species' form was chosen by ωB97M-V, allowing for outer waters, and so needn't be its lowest without them, or in another method. Against 553 binding constants that were measured, or follow from measured constants, ωB97M-V's values with no outer waters were 9.3 powers of ten off on average (185% of their mean size), with a mean error of +9.3. The other methods' average misses were: PBE0-D3(BJ) 10.0, r²SCAN-D4 10.1, LC-ωPBE-D3(BJ) 10.4, CCSD(T) 9.1 (on 188). Between like-charged cases that differ only in the ion or the ligand, the 2741 changes were off by 121% of their measured mean size, and 93% of the 1754 of a power of ten or more had the right sign. Within one oxidation state, the 2708 changes were off by 120% of their measured mean size, and 93% of the 1736 of a power of ten or more had the right sign. The check of ωB97M-V, whose marks were 2 powers of ten, 50% and 85%, was missed."], "members": [{"member": "n = 1", "note": "[Mn(H₂O)₆]³⁺ + Cl⁻ ⇌ [MnCl(H₂O)₅]²⁺ + H₂O.", "ωB97M-V": 16.2, "PBE0-D3(BJ)": 17.4, "r²SCAN-D4": 17.8, "LC-ωPBE-D3(BJ)": 16.8}, {"member": "n = 2", "note": "[MnCl(H₂O)₅]²⁺ + Cl⁻ ⇌ [MnCl₂(H₂O)₄]⁺ + H₂O.", "ωB97M-V": 12.4, "PBE0-D3(BJ)": 13.5, "r²SCAN-D4": 13.9, "LC-ωPBE-D3(BJ)": 13.0}], "agreement": {"margin": 0.5, "all methods": {"on_each_member's_sign": {"agree": 2, "disagree": 0}, "on_each_pair's_order": {"agree": 1, "disagree": 0}}, "PBE0-D3(BJ) against ωB97M-V": {"on_each_member's_sign": {"agree": 2, "disagree": 0}, "on_each_pair's_order": {"agree": 1, "disagree": 0}, "mean_difference": 1.15, "mean_absolute_difference_as_percent_of_the_mean_size": 8.0, "mean_absolute_difference_in_changes_between_members_as_percent_of_their_mean_size": 2.6}, "r²SCAN-D4 against ωB97M-V": {"on_each_member's_sign": {"agree": 2, "disagree": 0}, "on_each_pair's_order": {"agree": 1, "disagree": 0}, "mean_difference": 1.55, "mean_absolute_difference_as_percent_of_the_mean_size": 10.8, "mean_absolute_difference_in_changes_between_members_as_percent_of_their_mean_size": 2.6}, "LC-ωPBE-D3(BJ) against ωB97M-V": {"on_each_member's_sign": {"agree": 2, "disagree": 0}, "on_each_pair's_order": {"agree": 1, "disagree": 0}, "mean_difference": 0.6, "mean_absolute_difference_as_percent_of_the_mean_size": 4.2, "mean_absolute_difference_in_changes_between_members_as_percent_of_their_mean_size": 0.0}}}, {"quantity": "the product's shortest bond from the centre to that ligand, in Å", "methods_and_checks": ["B3LYP-D4 in C-PCM water, with no outer waters. Each species' form was chosen by ωB97M-V, allowing for outer waters, and so needn't be its lowest without them, or in another method."], "members": [{"member": "n = 1", "note": "In [MnCl(H₂O)₅]²⁺.", "B3LYP-D4": 2.207}, {"member": "n = 2", "note": "In [MnCl₂(H₂O)₄]⁺.", "B3LYP-D4": 2.24}]}]}